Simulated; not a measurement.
{"formula": "Sr2SiO4", "space_group": "P2_1/c", "property": "core-level binding energy in X-ray photoemission", "of": {"line": "Sr 3d5/2"}, "method": {"name": "HSE06 without the valence electrons' spin–orbit coupling, with a core electron taken out of one atom in a supercell of 56 atoms, and the valence electrons relaxed (ΔSCF)", "program": "dft", "known_error": "In our tests without moments, this calculation in HSE06 put 15 measured lines of elements past Ti too low by 0.4 to 2.8 eV, so only differences between one element's crystals should be set against measurements."}, "notes": ["The hole leaves the supercell charged. The DFT code adds 0.72 eV for its periodic images, with the electrons' permittivity of 3.0 to 3.1 that it gives in r²SCAN.", "Counted from the valence band's top, an energy tells as much of that top as of the atom's charge, and a spectrum that is counted from the Fermi level would lie higher.", "The sites of Sr are numbered as the structure lists them, and a value without a site is the mean over its atoms.", "The energies are the calculation's own, with no measured line to set their scale. In the supercell, the DFT code's search for a lower state of the electrons was off. Satellites, vibrations and surfaces are left out.", "The remaining notes are on the crystal's structure and ground state.", "The gap in r²SCAN is typically 20 to 30% too narrow, by our tests."], "values": {"binding_energy_from_the_valence_band_top_eV": 129.66, "binding_energy_from_the_valence_band_top_by_site_eV": {"Sr1": 129.31, "Sr2": 130.0}, "counted_from": "the valence band's top"}, "structure": {"cell": {"a": 5.672, "b": 7.089, "c": 11.007, "beta": 117.84}, "sites": [["Sr", "4e", 0.0296, 0.0004, 0.3026], ["Sr", "4e", 0.3135, 0.1579, 0.0767], ["Si", "4e", 0.3394, 0.7212, 0.0812], ["O", "4e", 0.155, 0.6773, 0.6411], ["O", "4e", 0.2428, 0.6817, 0.4291], ["O", "4e", 0.2908, 0.0042, 0.5699], ["O", "4e", 0.3459, 0.2307, 0.8222]], "relaxed_in": "r²SCAN", "starting_structure": "a calculated one from the Materials Project"}, "ground_state": {"method": "r²SCAN", "program": "dft", "energy_above_hull_meV_per_atom": 0, "magnetic_order": "none"}, "notes_on_the_results": {"notes": ["The same calculation in plain r²SCAN gives a mean of 131.76 eV. Part of that difference is the core's own, and alike in all of the element's crystals."]}, "run_times": {"this_property": ["HSE06 single point (28 atoms, 16 k-points): 18 s on 16 vCPUs (AMD EPYC).", "r²SCAN DFPT permittivity and Born charges with their ground state (28 atoms, 24 k-points, further k-points of its own for the field's response): 14 s on 16 vCPUs (AMD EPYC).", "pydefect, image-charge correction: 1 s on 4 vCPUs (AMD EPYC).", "HSE06 ΔSCF core-level binding energy from a ground state and a spin-polarised core-hole run, 2 runs (56 atoms, 8 k-points): 19 to 35 min each on 16 vCPUs.", "r²SCAN single point (28 atoms, 16 k-points): 26 s on 4 vCPUs (Intel Xeon).", "r²SCAN ΔSCF core-level binding energy from a ground state and a spin-polarised core-hole run, 2 runs (56 atoms, 8 k-points): 37 to 53 s each on 16 vCPUs (AMD EPYC).", "Together these used 15 vCPU-hours."]}}